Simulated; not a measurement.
{"formula": "MnNiCu2", "space_group": "I4/mmm", "property": "magnetocrystalline anisotropy and orbital moments", "method": {"name": "r²SCAN with spin–orbit coupling, in the projected form, by second variation, summed by tetrahedra", "program": "dft", "known_error": "On 20 ferromagnetic metals in our tests, given their measured structures and orders, it had the measured easy direction for 16 and the anisotropy constant within a factor of two for 10, but another order can reverse its sign. r²SCAN has no unique form for spins that can tilt. On 60 random magnets with small cells, in the DFT code but with smearing, older PAW data and coarser k-meshes, the spin–orbit part in its multicollinear form, which we trust less, differed from the projected form's by a median of 21%, and had the other sign for 6. In the projected form, second variation came within 10% of self-consistent runs for 56 of the 58 of those that had both."}, "notes": ["The anisotropy is for 0 K, and includes the dipolar energy. We haven't tested the orbital moments against measurements.", "The remaining notes are on the crystal's structure and ground state.", "r²SCAN can give a metal moments that are too large, or that the real one lacks, and can choose the wrong order."], "caution": "Some of these results are doubtful; see the notes after them.", "structure": {"cell": {"a": 3.545, "c": 7.512}, "sites": [["Mn", "2a", 0, 0, 0], ["Ni", "2b", 0, 0, 0.5], ["Cu", "4d", 0, 0.5, 0.25]], "relaxed_in": "r²SCAN", "starting_structure": "a calculated one from the Alexandria database"}, "values": {"anisotropy_constant_MJ_per_m3": -0.17, "anisotropy_energy_meV_per_magnetic_atom": -0.05, "easy_plane_at_right_angles_to": "c", "direction_is_clear_of_the_k_point_error": true, "field_that_turns_it_out_of_the_plane_T": 0.39, "spin_magnetisation_T": 1.09, "orbital_moments_μB": {"spins along c": {"Mn": 0.017, "Ni": 0.035, "Cu": 0.007}, "spins along a": {"Mn": 0.013, "Ni": 0.026, "Cu": 0.006}}}, "ground_state": {"method": "r²SCAN", "program": "dft", "energy_above_hull_meV_per_atom": 64, "magnetic_order": "ferromagnetic"}, "notes_on_the_results": {"notes": ["Spin–orbit coupling is added to the collinear state by second variation. In r²SCAN the spin moments within atomic spheres are Mn 3.73, Ni 0.50, Cu 0.08 μB. The magnetic atoms are taken to be those of Mn.", "The spins lie in the plane at right angles to c. Along c they cost 0.050 meV per magnetic atom more, so K = −0.169 MJ/m³, to within about 0.010 from the k-points and how they are summed.", "In meV per magnetic atom, the energy along a less that along c is made of −0.008 from spin–orbit coupling in second variation with smearing, +0.003 from removing the smearing and −0.045 from the dipolar fields between the atoms (without a sample's shape). Half the change in each element's spin–orbit energy is Mn +0.082, Ni −0.046, Cu −0.044. That splits what two elements cause together equally between them, and would add up to the first part if second order were exact.", "Orbital moments are means over a site's atoms, projected on orthogonalised (Löwdin) atomic orbitals, in second variation, and positive where parallel to the atom's spin.", "As a magnet it has no easy axis, and so no magnetic hardness.", "The elements' parts nearly cancel, so second variation may be far off a self-consistent result.", "The dipolar part is summed over the spin density of the run without spin–orbit coupling. It leaves out each atom's field on itself, taking an atom to be all the points that lie nearest to it. With touching spheres as the atoms, it would be −0.044 meV per magnetic atom, in place of −0.045.", "In its projected form, r²SCAN sees the spin density only along the direction that is being tested, so a tilt of the spins away from that direction has no exchange field.", "The finest k-mesh has 6,912 points. The directions' energies are summed on it by tetrahedra, which have no smearing but converge more slowly with the k-mesh. The density, the spin and orbital moments and the elements' shares have a Gaussian smearing of 0.1 eV. The PAW data and the cutoff, of 528 eV, are the defaults of the DFT code."]}, "run_times": {"this_property": ["r²SCAN single point (4 atoms, 864 k-points, spin-polarised): 17 s on 4 vCPUs (Intel Xeon).", "NumPy and SciPy, dipolar sum over the spin density: 2 s on 4 vCPUs (Intel Xeon).", "r²SCAN single point with force-theorem magnetic anisotropy, continued from the converged state (4 atoms, 864 k-points, 6,912-point k-mesh for the non-self-consistent bands, spin-polarised): 2.3 min on 4 vCPUs (Intel Xeon).", "Together these used 10 vCPU-minutes."]}}